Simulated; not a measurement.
{"formula": "Pr2MoC2", "space_group": "P4_2/mnm", "property": "Bader charges", "method": {"name": "r²SCAN, with Bader's analysis of the density", "program": "our DFT code", "known_error": "In our tests on ten compounds of lanthanides with 4f in the core, our DFT code's charge on the lanthanide was 0.03 to 0.08 e higher than VASP's, and no other element's differed by more."}, "notes": ["Sites are numbered by element in the order of the structure's list, and are given only where an element's atoms differ by 0.05 e or more.", "A Bader charge is not an oxidation state: in a salt it's usually smaller, and in an alloy it also counts how the atoms share the space.", "Our own script averages the atoms' charges, and gives any maximum of the density on a bond between two like atoms of a non-metal or metalloid to those atoms.", "Electrons between the atoms, as in an electride, count as an atom's unless the density has a maximum there.", "The remaining notes are on the crystal's structure and ground state.", "Pr is calculated as trivalent, with its 4f electrons held in the core, so their moment and levels are left out. Its PAW file is pslibrary's, regenerated with an added f projector that was set by agreement with VASP."], "values": {"mean_charges_e": {"Pr": 1.3, "Mo": 0.81, "C": -1.7}, "charges_of_unlike_sites_e": {"C1": -1.77, "C2": -1.64}, "mean_basin_volumes_Å3": {"Pr": 21.4, "Mo": 17.6, "C": 14.7}}, "structure": {"cell": {"a": 5.852, "c": 10.508}, "sites": [["Pr", "8j", 0.1968, 0.1968, 0.3446], ["Mo", "4f", 0.1752, 0.1752, 0], ["C", "4c", 0, 0.5, 0], ["C", "4e", 0, 0, 0.1406]], "relaxed_in": "r²SCAN", "starting_structure": "a measured one from the Crystallography Open Database"}, "ground_state": {"method": "r²SCAN", "program": "our DFT code", "energy_above_hull_meV_per_atom": 0, "magnetic_order_without_4f_moments": "none"}, "run_times": {"this_property": ["Our DFT code, r²SCAN single point with Bader charges (20 atoms, 294 k-points): 20 s on 16 vCPUs (AMD EPYC)."]}}